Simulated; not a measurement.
{"formula": "Te", "space_group": "C2/m", "property": "lattice thermal conductivity", "of": {"temperature_K": 300}, "method": {"name": "harmonic phonons by finite displacements in r²SCAN+rVV10", "program": "Our DFT code for the forces and phonopy 4.13 for the interpolation, with our own scripts for the force constants and sums", "known_error": "In our tests of r²SCAN, 11 of 136 crystals with a measured structure had an imaginary mode, and in 7 crystals whose lowest mode was at 20i to 73i cm⁻¹, VASP's lay within 9 cm⁻¹ of it."}, "notes": ["The electrons are smeared by 0.15 eV, which weakens any anomaly that comes from the Fermi surface.", "In a metal an imaginary mode can depend on the functional: in our test on a compound without moments, one of about 70i cm⁻¹ in r²SCAN was a real 75 in PBEsol.", "The k-points can move a metal's low modes far: in our tests a denser mesh raised one by half in one metal, and made a large imaginary one real in another.", "The values leave out spin–orbit coupling."], "caution": "Some of these results are doubtful; see the notes after them.", "structure": {"cell": {"a": 7.538, "b": 4.272, "c": 5.968, "beta": 90.81}, "sites": [["Te", "2a", 0, 0, 0], ["Te", "4i", 0.3119, 0, 0.3381]], "relaxed_in": "r²SCAN+rVV10", "starting_structure": "a calculated one from the Materials Project"}, "values": {"conductivity_W_per_m_K": null}, "ground_state": {"method": "r²SCAN+rVV10", "program": "our DFT code", "energy_above_hull_meV_per_atom": 58, "magnetic_order": "none"}, "notes_on_the_results": {"notes": ["No conductivity was calculated, since the Boltzmann equation needs every phonon to be real.", "The imaginary modes weren't calculated again with more k-points, although too few can make one where the bands are steep.", "There are imaginary modes at 1 of the 6 wavevectors that were calculated. The lowest calculated mode is 97i cm⁻¹ at Γ. It moves the atoms mostly along b. So the crystal, as calculated, would distort at 0 K, unless zero-point motion prevents it. Heat can make such a structure stable, which harmonic phonons can't show.", "The remaining notes are on the crystal's structure and ground state.", "The crystal lies 58 meV per atom above another structure of this formula, a measured one (COD 9008580) in space group P3_221, whose strongest bonds, judged by their lengths, form chains.", "Spin–orbit coupling takes the ground state's density of states at the Fermi level from 0.16 to 0.20 per eV per atom."]}, "run_times": {"this_property": ["Our DFT code, r²SCAN+rVV10 single point, 35 runs: from 10 s (3 atoms, 1,536 k-points) to 30 s (6 atoms, 768 k-points) on 16 vCPUs (AMD EPYC), summing to 13 min.", "phonopy, phonon spectrum and thermal properties from given force constants (3 atoms): 2 s on 4 vCPUs (AMD EPYC).", "phonopy, phonon density of states from given force constants (3 atoms): 2 s on 4 vCPUs (AMD EPYC).", "Together these used 3.4 vCPU-hours."]}}